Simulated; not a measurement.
{"formula": "Cd3Te2S", "space_group": "P3m1", "property": "dielectric response", "method": {"name": "r²SCAN perturbation theory for the field, and r²SCAN+rVV10 finite displacements for the vibrations, at 0 K", "program": "dft", "known_error": "In our tests against measurements, in r²SCAN, electronic permittivities of main-group and closed-shell compounds were typically 4% too high (65 crystals), and static ones under 20 were 4% off (85, mostly measured at room temperature)."}, "notes": ["In our tests on crystals that have gaps under 1.5 eV and no Pb or Bi, the electronic permittivity was up to 40% off.", "The indices and the reflectance, at normal incidence, hold well below the gap and above the vibrations, and the polarisability is by Clausius and Mossotti's relation. A single permittivity is a mean over directions, and the single index and the reflectance follow from the mean electronic permittivity. The principal indices are listed lowest first, and the birefringence is their spread.", "Tensors have x along a and y in the plane of a and b, and a Born tensor is that of the atom at its site's listed position, with a row for each direction of the field. An element's sites are numbered in the structure's order.", "The listed frequencies are harmonic, at Γ and transverse, with each degenerate set given once. Stability away from Γ wasn't calculated.", "The static permittivity is for a cell that keeps its shape, so it leaves out any part from a piezoelectric strain.", "The remaining notes are on the crystal's structure and ground state.", "The ground state's two gaps alone don't show whether spin–orbit coupling has inverted the bands.", "Without spin–orbit coupling, a narrow gap in r²SCAN+rVV10 of a compound of Sb, Te, Hg or Tl can be too wide as well as too narrow.", "With spin–orbit coupling a gap in r²SCAN+rVV10 is usually too narrow, unless the bands are inverted, so it needn't be nearer the real one than the gap without."], "caution": "Some of these results are doubtful; see the notes after them.", "values": {"static_permittivity": 10.6, "electronic_permittivity": 7.12, "ionic_permittivity": 3.51, "refractive_index": 2.67, "principal_refractive_indices": [2.661, 2.673, 2.673], "birefringence": 0.012, "reflectance_below_the_gap": 0.207, "electronic_polarisability_Å3_per_formula_unit": 30.0, "static_permittivity_tensor": [[10.8, 0, 0], [0, 10.8, 0], [0, 0, 10.3]], "electronic_permittivity_tensor": [[7.14, 0, 0], [0, 7.14, 0], [0, 0, 7.08]], "born_charges_e": [{"site": "Cd1", "mean": 2.07, "tensor": [[2.09, 0, 0], [0, 2.09, 0], [0, 0, 2.04]]}, {"site": "Cd2", "mean": 2.36, "tensor": [[2.34, 0, 0], [0, 2.34, 0], [0, 0, 2.4]]}, {"site": "Cd3", "mean": 2.23, "tensor": [[2.18, 0, 0], [0, 2.18, 0], [0, 0, 2.32]]}, {"site": "Te1", "mean": -2.06, "tensor": [[-2.05, 0, 0], [0, -2.05, 0], [0, 0, -2.07]]}, {"site": "Te2", "mean": -2.04, "tensor": [[-2.03, 0, 0], [0, -2.03, 0], [0, 0, -2.04]]}, {"site": "S", "mean": -2.57, "tensor": [[-2.53, 0, 0], [0, -2.53, 0], [0, 0, -2.65]]}], "infrared_active_frequencies_cm-1": [24, 32, 94, 107, 149, 150, 151, 160, 193, 267], "permittivity_that_each_adds": [0.01, 0.0, 0.06, 0.02, 1.28, 0.65, 0.12, 0.08, 1.02, 0.27], "other_optical_frequencies_cm-1": [], "highest_polar_longitudinal_frequency_cm-1": 284}, "structure": {"cell": {"a": 4.448, "c": 10.931}, "sites": [["Cd", "1a", 0, 0, 0], ["Cd", "1b", "1/3", "2/3", 0.356], ["Cd", "1c", "2/3", "1/3", 0.6456], ["Te", "1a", 0, 0, 0.7436], ["Te", "1b", "1/3", "2/3", 0.0978], ["S", "1c", "2/3", "1/3", 0.4141]], "relaxed_in": "r²SCAN+rVV10", "starting_structure": "a calculated one from the Alexandria database"}, "ground_state": {"method": "r²SCAN+rVV10", "program": "dft", "energy_above_hull_meV_per_atom": 45, "magnetic_order": "none"}, "notes_on_the_results": {"notes": ["The least direct gap is only 0.55 eV in r²SCAN, whose gaps are usually too narrow, so the electronic permittivity and the figures that follow from it may be too large. In our tests r²SCAN's ε∞ was 7% above measurement in GaAs, but 29% in Cu₂O, whose band edge has d states.", "Of the 3.51 that the ions add to the mean permittivity, 1.28 comes from the vibration at 149 cm⁻¹ (kinetic energy 52% Cd and 48% Te), 1.02 from that at 193 cm⁻¹ (82% S and 17% Cd) and 0.65 from that at 150 cm⁻¹ (53% Te and 46% Cd). The polar vibrations' mean frequency, weighted by what each adds and taken over inverse squares, is 165 cm⁻¹. That leaves out those under 149 cm⁻¹, which together add only 0.09.", "The lowest optical vibration's kinetic energy is 53% Cd and 46% Te, and the highest one's 85% S and 14% Cd.", "Spin–orbit coupling may invert the bands, and these values, which leave it out, could then be far off."]}, "run_times": {"this_property": ["r²SCAN+rVV10 finite-difference Γ-point phonons with their ground state (6 atoms, 243 k-points): 3.1 min on 4 vCPUs (Intel Xeon 6975P-C).", "r²SCAN DFPT permittivity and Born charges with their ground state (6 atoms, 243 k-points, further k-points of its own for the field's response): 2.4 min on 4 vCPUs (Intel Xeon 6975P-C).", "Together these used 22 vCPU-minutes."]}}